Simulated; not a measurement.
{"property": "core-level binding energies and their shifts (XPS)", "surface": "amorphous Al₂O₃ with 7.2 OH per nm²", "species": "SiMeCl3 (trichloro(methyl)silane), after a reaction on the surface. It is split into CH3Cl2Si (bonded to the surface's O) and Cl (with no bond to the surface). Within the adsorbate 1 Si–Cl bond opened. Within the slab 2 O–H bonds opened and 2 O–H bonds formed.", "structure_from": "r²SCAN+rVV10 in our DFT code relaxed it, after a search with a learned potential. That search was for the whole adsorbate and met this product on the way, so other products may lie lower, and the barrier to it wasn't calculated. In that functional it lies at -1.89 eV from the clean slab and the free adsorbate.", "series": ["Core levels of the products of the adsorption of the methylchlorosilanes on amorphous Al₂O₃ with 7.2 OH per nm², changing the number of Cl", "Core levels of the products of the adsorption of SiMeCl3 on hydroxylated amorphous oxides, changing the oxide"], "slab": "The slab was cut from a glass that the learned potential PET-MAD-S 1.6 quenched from the melt, and that r²SCAN+rVV10 relaxed to zero stress. Its lower part is held, and carries three split water molecules. That potential placed the water, and annealed the slab, and r²SCAN+rVV10 then chose among several forms. Here its cell has 36 Al, 61 O, 17 H, Si, C and 3 Cl in all, on 1.11 nm², which makes 0.90 of the added species per nm². This is one patch of 1.1 nm² of one glass, whose sites differ from each other and from other patches'. The clean face is metastable, as a rearranged form of a slab of 111 atoms lies about 1.0 eV lower in r²SCAN+rVV10.", "definition": "A binding energy is the energy that takes one electron out of that atom's core shell, with the other electrons relaxed and the nuclei held, as in the main line of an X-ray photoelectron spectrum (XPS). It counts from the clean face's vacuum level, with the substrate's own lines held where they are on the clean face, as spectra are aligned in practice. A measured spectrum counts from the sample's Fermi level, and so lies several eV lower, so it's the distances between the lines here, the substrate's included, that compare with one. A shift is this line less the other, so that a positive one is a higher binding energy. Its initial-state part is the change in the depth of the shell's Kohn–Sham level without a hole, and its final-state part is the rest, which is negative where the hole is better screened. Satellites, multiplets and vibrations are left out.", "method": "Plane-wave PAW DFT in VASP 6.6.1, in r²SCAN, HSE06 and PBEsol, all on that one structure, with a cutoff of 450 eV, real-space projectors, Gaussian smearing of 0.05 eV, the Γ point, and the Coulomb kernel cut off across the vacuum. The PAW files are Al_GW, O, H, Si_GW, C and Cl_GW. Each energy is the difference of two self-consistent total energies, with and without the hole (ΔSCF). The hole is spherical and has no spin, and the rest of the core is frozen. The runs have no spin. The electron leaves the slab. Our own classical correction turns the thin slab, with a hole in every cell, into a thick solid with one hole. It treats the hole as a charge in a layered dielectric (after Komsa and Pasquarello, Phys. Rev. Lett. 110, 095505, 2013), whose permittivity is the slab's own answer to a field in r²SCAN. With a hole the bands' fillings are held, with few or no empty bands, so VASP's warnings of too few bands and of their order are expected. The energy is minimised until a step gains under 3 meV, or for at most 16 steps (twice, if those still gain over 30), in PBEsol from the ground state's orbitals, and then in each other functional from the last one's. That aims at the state which grows out of the ground state, though where the hole pulls an empty level down, electrons can drift into it. Charges are Bader's, from critic2, and count the hole's own. They're only a rough guide to a shift, since a hole makes its atom's basin swell, and the border between two atoms of one element moves easily. So a species' gain of Bader electrons overstates what the hole draws from the slab, most of all where its atom is bonded to the surface. A bond here is a distance within about 0.4 Å of the sum of two covalent radii. For H that is 0.3 Å, so a line's fragment may be named without an H that bridges to the surface.", "scale": "The calculation gives only differences, so each functional is made to match one measured line of each element, which no shift depends on: Si 2p3/2 at 107.1 eV in SiH4 gas (our estimate from the 107.3 eV that Ozaki et al., 2016 give for Si 2p, which we take for the doublet's centre); Cl 2p3/2 at 207.39 eV in HCl gas (as given by Beach, 1985); C 1s at 290.84 eV in CH4 gas (as given by Wang and Chong, 2025); O 1s at 539.9 eV in H2O gas (as given by Ozaki et al., 2016); Al 2p3/2 at 72.7 eV from the Fermi level in aluminium (as given by Preobrajenski et al., 2021), with HSE06 made to match r²SCAN on AlCl3 gas instead. ", "known_errors": "Our lab check was on OH, water and small molecules on oxides, half of them on TiO₂. r²SCAN missed 14 measured shifts between two lines of one element in one sample by 0.30 eV on average, or 11% of their mean size (HSE06 by 0.31 eV and PBEsol by 0.29 eV), and by 1.1 at most, and had the right sign in 14 of the 14 of 0.2 eV or more. It missed 4 distances between lines of unlike elements by 0.34 eV on average, or 0.16% (HSE06 by 0.26 eV and PBEsol by 0.53 eV), and by 0.5 at most. That met our own marks. It had no case like this one, with such a species on this sort of substrate, so these values' errors may be larger. The scale of Al is set in a metallic crystal, and carries over to other materials less well. On such scales r²SCAN's binding energies of gases were off from measurements by -0.1 to +0.1 eV for Sn, -1.2 to -0.3 eV for Ti, -1.1 to -0.3 eV for Cr, +0.3 to +0.4 eV for Fe and +0.2 to +0.9 eV for Co (at most 0.3%), and no other element was tested. A distance between such a line and another element's has that error too, and shifts between like compounds should be surer. On the molecules by which we chose the PAW files, r²SCAN's shifts differed on average from those of all-electron PySCF, whose whole core relaxes, by 0.18 eV for Si (7%; 6 molecules; 0.11 eV in the final-state part alone), 0.09 eV for Cl (3%; 7 molecules; 0.03 eV in the final-state part alone), 0.05 eV for C (1%; 10 molecules; 0.03 eV in the final-state part alone), 0.03 eV for O (2%; 8 molecules; 0.05 eV in the final-state part alone) and 0.15 eV for Al (6%; 6 molecules; 0.09 eV in the final-state part alone). In tests on a few insulators and semiconductors, a line moved by 0.03 eV on average and 0.16 at most with the holes twice as far apart, at the same coverage (21 holes, in PBEsol); by 0.03 eV on average and 0.10 at most with a thicker slab (9 holes, in PBEsol); by 0.01 eV on average and 0.08 at most with a finer k-mesh (15 holes, in PBEsol); by 0.03 eV on average and 0.13 at most with a cutoff of 600 eV and exact projectors (9 holes, in r²SCAN). Between our thin slabs of one compound, the distance of the substrate's own lines from each other varies by up to about 0.4 eV (0.7 in SrTiO₃). No shift of a surface species from a free molecule was checked against measurements, and such a one also has the error of the face's vacuum level. The lines are for this coverage, and include the field of the species in the other cells. In three PBEsol tests outside metals, a quarter of the coverage moved a line by 0.14 to 0.37 eV, or 14 to 27% of the species' change to the vacuum level. A line also depends on its structure: bonds 0.02 Å shorter moved one molecule's Hf 4f by 0.22 eV.", "substrate": {"about": "Its own lines are of a hole on one atom near the clean slab's middle, which is only 5 Å under its outermost atoms, moved by their initial-state shifts to the mean of that element's atoms there.", "binding_energy_eV": {"Al 2p3/2": {"r²SCAN": 79.2, "HSE06": 79.16, "PBEsol": 78.93}, "O 1s": {"r²SCAN": 536.03, "HSE06": 535.99, "PBEsol": 536.04}}, "standard_deviation_of_those_atoms'_levels_in_r²SCAN_eV": {"Al": 0.38, "O": 0.44}, "electronic_permittivity_in_the_slab's_middle_in_r²SCAN": 2.8, "change_of_the_vacuum_level_from_the_clean_face's_in_r²SCAN_eV": 0.34}, "lines": [{"line": "Si 2p3/2", "atom": "Si1", "which_is": "Si in CH3Cl2Si, bonded to C and 2 Cl, and to O of the surface", "atoms_like_it_with_itself": 1, "bond_lengths_ang": {"C": [1.84], "Cl": [2.05, 2.07], "surface O": [1.61]}, "height_over_the_clean_face's_outermost_heavy_atom_ang": 1.0, "binding_energy_eV": {"r²SCAN": 107.62, "HSE06": 107.68, "PBEsol": 107.44}, "shifts": [{"from": "free SiMeCl3's Si bonded to C and 3 Cl", "eV": {"r²SCAN": -1.53, "HSE06": -1.54, "PBEsol": -1.57}, "initial-state_part_in_r²SCAN_eV": -0.9, "final-state_part_in_r²SCAN_eV": -0.63}], "in_r²SCAN": {"bader_charge_without_and_with_the_hole_e": [2.95, 2.48], "species'_gain_of_bader_electrons_with_the_hole": 0.25, "correction_for_the_hole's_images_already_included_eV": 3.16}}, {"line": "Cl 2p3/2", "atom": "Cl2", "which_is": "Cl in CH3Cl2Si, bonded to Si", "atoms_like_it_with_itself": 2, "bond_lengths_ang": {"Si": [2.05]}, "height_over_the_clean_face's_outermost_heavy_atom_ang": 2.6, "binding_energy_eV": {"r²SCAN": 205.05, "HSE06": 205.05, "PBEsol": 205.0}, "shifts": [{"from": "free SiMeCl3's Cl bonded to Si", "eV": {"r²SCAN": -1.23, "HSE06": -1.22, "PBEsol": -1.27}, "initial-state_part_in_r²SCAN_eV": -0.58, "final-state_part_in_r²SCAN_eV": -0.65}], "in_r²SCAN": {"bader_charge_without_and_with_the_hole_e": [-0.76, 0.04], "species'_gain_of_bader_electrons_with_the_hole": 0.1, "range_of_the_like_atoms'_initial-state_shifts_from_this_one_eV": [0.0, 0.1], "correction_for_the_hole's_images_already_included_eV": 3.31}}, {"line": "C 1s", "atom": "C3", "which_is": "C in CH3Cl2Si, bonded to 3 H and Si", "atoms_like_it_with_itself": 1, "bond_lengths_ang": {"H": [1.09, 1.09, 1.09], "Si": [1.84]}, "height_over_the_clean_face's_outermost_heavy_atom_ang": 1.0, "binding_energy_eV": {"r²SCAN": 289.58, "HSE06": 289.62, "PBEsol": 289.57}, "shifts": [{"from": "free SiMeCl3's C bonded to 3 H and Si", "eV": {"r²SCAN": -1.32, "HSE06": -1.3, "PBEsol": -1.36}, "initial-state_part_in_r²SCAN_eV": -0.52, "final-state_part_in_r²SCAN_eV": -0.8}], "in_r²SCAN": {"bader_charge_without_and_with_the_hole_e": [-0.82, -1.42], "species'_gain_of_bader_electrons_with_the_hole": 0.09, "correction_for_the_hole's_images_already_included_eV": 3.16}}, {"line": "Cl 2p3/2", "atom": "Cl4", "which_is": "Cl (which has no bond to the surface)", "atoms_like_it_with_itself": 1, "hydrogen_bonds": ["accepted from O, 2.03 Å from the H", "accepted from O, 2.27 Å from the H", "accepted from O, 1.88 Å from the H"], "height_over_the_clean_face's_outermost_heavy_atom_ang": -0.6, "binding_energy_eV": {"r²SCAN": 203.11, "HSE06": 203.05, "PBEsol": 203.17}, "shifts": [{"from": "free SiMeCl3's Cl bonded to Si", "eV": {"r²SCAN": -3.17, "HSE06": -3.23, "PBEsol": -3.1}, "initial-state_part_in_r²SCAN_eV": -2.0, "final-state_part_in_r²SCAN_eV": -1.17}], "in_r²SCAN": {"bader_charge_without_and_with_the_hole_e": [-0.74, 0.04], "species'_gain_of_bader_electrons_with_the_hole": 0.19, "correction_for_the_hole's_images_already_included_eV": 2.89}}, {"line": "O 1s", "atom": "O5", "which_is": "surface O bonded to Al, and to Si of the species", "atoms_like_it_with_itself": 1, "bond_lengths_ang": {"Al": [1.74], "species Si": [1.61]}, "hydrogen_bonds": ["accepted from O, 2.04 Å from the H"], "height_over_the_clean_face's_outermost_heavy_atom_ang": -0.4, "binding_energy_eV": {"r²SCAN": 536.69, "HSE06": 536.64, "PBEsol": 536.69}, "shifts": [{"from": "the substrate's own line", "eV": {"r²SCAN": 0.65, "HSE06": 0.65, "PBEsol": 0.65}, "initial-state_part_in_r²SCAN_eV": 0.44, "final-state_part_in_r²SCAN_eV": 0.21}], "in_r²SCAN": {"bader_charge_without_and_with_the_hole_e": [-1.61, -0.91], "correction_for_the_hole's_images_already_included_eV": 3.01}}, {"line": "O 1s", "atom": "O6", "which_is": "surface O bonded to H and 2 Al", "atoms_like_it_with_itself": 1, "bond_lengths_ang": {"H": [1.0], "Al": [1.77, 1.8]}, "hydrogen_bonds": ["donated to Cl, 2.03 Å from the H"], "height_over_the_clean_face's_outermost_heavy_atom_ang": -2.4, "binding_energy_eV": {"r²SCAN": 538.11, "HSE06": 538.08, "PBEsol": 538.0}, "shifts": [{"from": "the substrate's own line", "eV": {"r²SCAN": 2.07, "HSE06": 2.09, "PBEsol": 1.96}, "initial-state_part_in_r²SCAN_eV": 1.49, "final-state_part_in_r²SCAN_eV": 0.58}], "in_r²SCAN": {"bader_charge_without_and_with_the_hole_e": [-1.58, -0.92], "correction_for_the_hole's_images_already_included_eV": 2.74}}, {"line": "O 1s", "atom": "O7", "which_is": "surface O bonded to 3 Al", "atoms_like_it_with_itself": 1, "bond_lengths_ang": {"Al": [1.74, 1.77, 1.86]}, "height_over_the_clean_face's_outermost_heavy_atom_ang": -3.0, "binding_energy_eV": {"r²SCAN": 535.71, "HSE06": 535.68, "PBEsol": 535.76}, "shifts": [{"from": "the substrate's own line", "eV": {"r²SCAN": -0.32, "HSE06": -0.31, "PBEsol": -0.28}, "initial-state_part_in_r²SCAN_eV": -0.53, "final-state_part_in_r²SCAN_eV": 0.21}], "in_r²SCAN": {"bader_charge_without_and_with_the_hole_e": [-1.66, -0.93], "correction_for_the_hole's_images_already_included_eV": 2.71}}, {"line": "O 1s", "atom": "O8", "which_is": "surface O bonded to 2 H and Al", "atoms_like_it_with_itself": 1, "bond_lengths_ang": {"H": [0.96, 1.02], "Al": [1.88]}, "hydrogen_bonds": ["donated to Cl, 1.88 Å from the H"], "height_over_the_clean_face's_outermost_heavy_atom_ang": -0.1, "binding_energy_eV": {"r²SCAN": 539.43, "HSE06": 539.42, "PBEsol": 539.3}, "shifts": [{"from": "the substrate's own line", "eV": {"r²SCAN": 3.4, "HSE06": 3.43, "PBEsol": 3.25}, "initial-state_part_in_r²SCAN_eV": 2.21, "final-state_part_in_r²SCAN_eV": 1.19}], "in_r²SCAN": {"bader_charge_without_and_with_the_hole_e": [-1.39, -0.93], "correction_for_the_hole's_images_already_included_eV": 2.93}}], "agreement_of_the_functionals": {"shifts_whose_sign_they_agree_on": 8, "shifts_whose_sign_they_disagree_on": 0, "their_mean_span": "0.08 eV, or 5% of the shifts' mean size"}, "clean_face's_top_atoms'_binding_energies_in_r²SCAN_eV": ["O bonded to H and 2 Al, 1.3 Å deep: 537.32", "O bonded to H and 2 Al, 2.4 Å deep: 537.54", "O bonded to H and Al, 0.0 Å deep: 536.31", "O bonded to H and Al, 0.5 Å deep: 537.19", "O bonded to H and 3 Al, 2.9 Å deep: 537.35", "O bonded to 3 Al, 2.8 Å deep: 535.97", "O bonded to 3 Al, 2.8 Å deep: 536.76", "O bonded to 2 Al, 2.5 Å deep: 535.84"], "structure": {"about": "In Å, with z along the outward normal. The atoms with lines are numbered, and the rest of the species and the slab's nearest atoms follow.", "cell_ang": [[10.363, 0.0, 0.0], [-0.074, 10.699, 0.0], [0.0, 0.0, 24.0]], "atoms": ["Si1 0.00 0.00 0.00", "Cl2 1.22 0.21 1.63", "C3 -0.84 -1.64 0.04", "Cl4 -5.08 2.97 -1.58", "O5 0.87 0.23 -1.34", "O6 5.84 5.21 -3.37", "O7 3.09 4.27 -3.94", "O8 2.60 3.92 -1.11", "H -1.54 -1.69 -0.80", "H -1.40 -1.75 0.97", "H -0.11 -2.45 -0.02", "Cl -1.47 1.45 0.13", "H 2.70 4.81 -0.76", "H 5.44 4.72 -2.61", "H 3.53 3.51 -1.17", "Al 2.40 5.80 -4.41", "Al 0.65 1.34 -2.66", "Al 3.42 2.64 -4.54", "Al 5.29 6.80 -3.94", "Al 6.50 3.95 -4.46", "Al 1.70 3.89 -2.76", "H 1.25 -1.68 -1.94", "H -3.95 1.31 -2.64", "O 2.04 2.16 -3.32", "O 1.30 5.62 -2.88", "H -4.15 -1.46 -1.01", "H -0.55 3.28 -1.55", "O 7.51 4.98 -5.47", "O 2.39 2.68 -6.05", "O 3.60 6.95 -3.65", "O -0.78 0.64 -3.50", "O 5.28 2.90 -5.03", "O -0.78 -2.16 -3.47", "O -4.04 -0.71 -1.60", "O 0.14 3.03 -2.17", "O 6.51 7.97 -3.38"]}, "run_times": ["the ground state of a slab in VASP, in PBEsol and then r²SCAN and then HSE06, with its answer to a field (119 atoms): 1,148 s on 16 vCPUs (AMD EPYC).", "a core hole of a slab in VASP, in PBEsol and then r²SCAN and then HSE06, 8 runs (119 atoms): 358 to 662 s each on 16 vCPUs (AMD EPYC, Intel Xeon)."]}